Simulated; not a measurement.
{"formula": "Ca4(CN2)N2", "space_group": "Pnma", "property": "point defect", "of": {"defect": "Li on Ca's site", "site": ["Ca", "4c", 0.1133, 0.25, 0.1718]}, "method": {"name": "HSE06 supercell at one k-point, with the atoms held where r²SCAN left them after a search in PBEsol, and corrected for its size", "program": "VASP 6.6.1, with our DFT code for the band gap and the permittivities, and pydefect 0.10.1 for the correction", "known_error": "Only two deep acceptors' levels were checked, which were 0.06 and 0.13 eV deeper than measured; it binds localised holes less deeply than our study in r²SCAN, by up to 2 eV in the widest gaps."}, "notes": ["VASP then ran HSE06 on six of the defect's structures and on the perfect cell, with the atoms held. Those are the states that were stable in r²SCAN or might become so, and the hybrid hasn't tested any other charge. The valence-band top is the perfect cell's highest level, moved by r²SCAN's step from its k-point to the true top, and the gap of 2.8 eV is HSE06's by our DFT code.", "Each charge's spin was chosen at a k-point that splits degenerate levels, and in PBEsol unless another came close there, so a higher one may be the true one. Only the nearest neighbours are listed, so longer bonds may be left out.", "The remaining notes are on the crystal's structure and ground state.", "The gap in r²SCAN is typically 20 to 30% too narrow, by our tests."], "caution": "Some of these results are doubtful; see the notes after them.", "values": {"host_band_gap_eV": 2.79, "stable_charges": [3, -1], "further_charges_may_be_stable": true, "transition_levels": [{"charges": "+3/-1", "above_valence_band_eV": 0.64, "below_conduction_band_eV": 2.14}]}, "structure": {"cell": {"a": 11.414, "b": 3.555, "c": 13.841}, "sites": [["Ca", "4c", 0.1133, 0.25, 0.1718], ["Ca", "4c", 0.1403, 0.25, 0.7605], ["Ca", "4c", 0.3764, 0.25, 0.8845], ["Ca", "4c", 0.3797, 0.25, 0.46], ["C", "4c", 0.3603, 0.25, 0.0873], ["N", "4c", 0.2332, 0.25, 0.3154], ["N", "4c", 0.2672, 0.25, 0.0423], ["N", "4c", 0.4543, 0.25, 0.1318], ["N", "4c", 0.5003, 0.25, 0.6167]], "relaxed_in": "r²SCAN", "starting_structure": "a calculated one from the Materials Project"}, "ground_state": {"method": "r²SCAN", "program": "our DFT code", "energy_above_hull_meV_per_atom": 0, "magnetic_order": "none"}, "notes_on_the_results": {"notes": ["Charges from +3 to −1 were calculated, in a supercell of 108 atoms whose images lie 10.7 Å apart. There, at one mean-value k-point, away from Γ, VASP relaxed 18 defect structures with PBEsol, and then, with r²SCAN, the best at each charge that the defect held. A relaxation stops, often at its first step in the second functional, once it is predicted to gain under 4 meV more in the first or 8 meV in the second, and that gain is counted. One that runs out of steps may have up to 50 meV left. The size correction (after Kumagai and Oba) uses a static permittivity of 14.1 to 16.0 by axis. Of three sites it is on the one that is lowest at a charge of −1, by 0.01 and 0.08 eV in PBEsol. Its other charges were started only there, and on another site its levels may differ. Of the four sites that Ca has, only three were calculated.", "As the Fermi level rises through the gap, the defect's charge goes from +3 to −1. (+3/−1) lies 0.64 eV above the valence-band top and 2.14 eV below the conduction-band bottom. It takes more than one electron at once (negative U), and there the charge +2 lies 0.07 eV higher, +1 lies 0.74 eV higher and 0 lies 0.01 eV higher.", "Counting from the valence-band top, the study from r²SCAN's energies, in the same gap, has (+3/0) at 0.51 eV; (0/−1) at 0.82 eV. That study's energy at a charge of 0 isn't plain r²SCAN's, whose self-interaction tends to spread a carrier. The trapped hole's energy is taken from its orbital, as calculated in the same structure without that carrier.", "At a charge of −1, it has 3 N at 2.16 to 2.64 Å, where Ca had 4 N at 2.33 to 2.51 Å (of which 1 N is now 2.73 Å away). At a charge of +3, with two unpaired electrons and 85% of the atoms' spin on two N, it has 4 N at 1.96 to 2.20 Å, where Ca had 4 N at 2.33 to 2.51 Å, and lies 0.6 Å off the site, and one N atom has moved 1.9 Å off its site, and two N have formed a bond of 1.28 Å.", "At a charge of +2, HSE06 leaves a force of 0.8 eV/Å, net of any in the perfect cell, on an atom of a localised state that misses being stable by 0.07 eV, so that state might gain up to some tenths of an eV by relaxing. With self-interaction taken out, the study in r²SCAN traps a hole 0.82 eV from the valence-band top, at a charge of 0. Methods can differ by half an eV or more on such a carrier, even on one structure.", "HSE06 often makes so wide a gap too narrow, by a few tenths of an eV or, in the widest, by over 2 eV, so levels may lie further from one edge or both than is given, and one just inside the true gap may be missed."]}, "run_times": {"this_property": ["Our DFT code, r²SCAN single point (36 atoms, 20 k-points): 26 s on 4 vCPUs (Intel Xeon Platinum 8259CL).", "Our DFT code, HSE06 single point with band energies (36 atoms, 24 k-points, bands at 1 k-point): 2.7 min on 32 vCPUs (Intel Xeon).", "Our DFT code, r²SCAN single point with band energies (36 atoms, 48 k-points, bands at 4 k-points): 22 s on 4 vCPUs (AMD EPYC 9R45).", "Our DFT code, r²SCAN DFPT Γ-point phonons, permittivity and Born charges with their ground state (36 atoms, 28 k-points, further k-points of its own for the field's response): 89 s on 16 vCPUs (AMD EPYC).", "pydefect, finite-size charge corrections, 31 runs: 2 to 9 s each on 4 vCPUs, summing to 99 s.", "Its runs, timed or not, include those on the perfect crystal, and the semilocal search for the defect's structures."]}}